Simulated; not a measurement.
{"material": "amorphous Ge₃₃S₄₇Se₂₀", "family": "selector and phase-change alloys", "design": {"base": "S", "second": "Se", "second_percent": 20, "third": "Ge", "third_percent": 33, "fourth": null, "fourth_percent": 0}, "nominal_atomic_percent": {"Ge": 33.0, "S": 47.0, "Se": 20.0}, "method": "One cell of this glass, which learned potentials quenched from the melt and DFT then relaxed. One cell's values scatter about the glass's. The melts were cooled under a load, which was chosen to bring six trial glasses near their measured densities. So fast a quench leaves more disorder than a real glass has, and the composition may really crystallise or unmix. VASP then calculated the cells in r²SCAN+rVV10 at one k-point, without spin. A cell counts as relaxed if no force is over 0.15 eV/Å. A learned potential proposes how the ions follow a strain or a field, and directions in which it slides are pinned. That can leave one cell's modulus a fifth too high. The moduli are Voigt's averages, an upper bound. Neighbours are counted within 0.4 Å of the sum of their covalent radii but not across four-membered rings, and their means are over the atoms. The mean bond length averages each kind of bond's median. The formation energy is from the elements' crystals and molecules, whose runs had their own cutoff and k-meshes, with no correction. The electrons' responses are plain r²SCAN's. The spectrum is of independent electrons on a finer mesh, with the empty bands raised by HSE06's shift. Tauc's line is fitted where α is 100,000 to 400,000 per cm. The index is at 1550 nm, from that spectrum alone. The index leaves out the defects' absorption, below the Tauc gap or under 0.25 eV in r²SCAN. A nearly gapless cell's index can be a fifth from the others'.", "check_against_measurements": {"summary": "Against measurements on chalcogenide films and glasses, this method's mean error, and its root-mean-square error in a change, were: density 3% low and 4% (32 cases, and 1 with no value); Young's modulus 14% low and 20% (32 cases); index 7% high and 11% (18 cases); dielectric constant κ 4% high and 24% (8 cases, and 2 with no value); Tauc gap 22% low and 29% (27 cases). Over amorphous materials of all sorts, they were 1% high and 2% for 50 bond lengths, and 1% high and 13% for 53 coordination numbers. Between like materials the Tauc gap did no better than predicting no change. There were too few cases to judge dielectric constant κ. No formation energy or thermal conductivity was compared.", "properties": {"density": {"bar": "met", "least_change_taken_as_resolved": "10%"}, "Young's modulus": {"bar": "missed, with an error in a change of 20%, against a bar of 13% and 44% for predicting no change", "least_change_taken_as_resolved": "22%"}, "refractive index": {"bar": "missed, with an error in a change of 11%, against a bar of 3.5% and 22% for predicting no change", "least_change_taken_as_resolved": "13%"}, "mean bond length": {"bar": "missed, with an error in a change of 2.7% among films, against a bar of 2% and 22% for predicting no change", "least_change_taken_as_resolved": "4%"}, "mean coordination number": {"bar": "missed, with an error in a change of 13% (15% among films), against a bar of 10% and 69% for predicting no change", "least_change_taken_as_resolved": "17%"}}, "failed": {"Tauc gap, between like materials": "an error in a change of 29%, against a bar of 9% and 24% for predicting no change"}}, "atoms_in_the_cell": {"Ge": 33, "S": 47, "Se": 20}, "density_g_per_cm3": 3.236, "mean_coordination": 2.66, "mean_bond_length_angstrom": 2.277, "formation_energy_ev_per_atom": -0.255, "failures": ["It gave no elastic constants."], "structure_from_the_learned_potential": {"cubic_cell_side_angstrom": 14.047, "positions_angstrom": {"Ge": [[11.203, 3.194, 6.095], [12.899, 5.79, 4.903], [11.711, 5.998, 10.738], [6.006, 6.22, 4.074], [5.101, 2.872, 2.727], [10.664, 0.202, 4.076], [11.236, 11.956, 11.899], [7.138, 5.075, 1.057], [8.319, 1.897, 1.689], [5.231, 9.738, 0.332], [0.239, 13.521, 10.404], [6.451, 13.996, 8.942], [0.259, 11.97, 13.472], [5.861, 3.214, 9.197], [0.243, 5.567, 1.704], [7.629, 3.348, 12.226], [13.66, 12.693, 2.625], [1.22, 3.189, 0.202], [5.262, 9.117, 5.492], [3.57, 8.454, 12.278], [12.799, 11.897, 7.768], [3.137, 0.95, 8.549], [8.548, 8.405, 4.936], [8.927, 4.714, 9.324], [12.33, 3.232, 12.963], [3.87, 8.864, 8.829], [4.329, 11.946, 7.389], [10.535, 11.202, 6.132], [13.546, 4.583, 8.246], [0.927, 7.266, 9.749], [13.611, 9.007, 2.659], [8.408, 11.204, 12.598], [2.429, 10.736, 2.404]], "S": [[5.598, 2.894, 11.393], [12.106, 13.85, 10.909], [6.834, 6.989, 2.143], [12.962, 6.378, 7.027], [2.946, 2.266, 2.941], [4.462, 0.03, 10.048], [9.863, 1.446, 5.715], [4.294, 7.713, 0.21], [6.776, 5.21, 8.899], [0.435, 11.687, 9.035], [1.775, 12.692, 3.19], [12.021, 4.012, 9.75], [9.215, 2.986, 10.69], [2.504, 1.559, 1.052], [9.911, 12.567, 13.566], [13.279, 3.553, 1.339], [7.002, 9.842, 4.25], [1.864, 8.292, 7.985], [10.776, 12.599, 7.948], [3.719, 11.037, 9.347], [4.203, 7.455, 4.458], [1.024, 1.247, 9.315], [3.742, 10.729, 5.61], [1.535, 9.093, 3.691], [11.442, 4.314, 4.161], [8.112, 1.587, 13.53], [3.099, 13.704, 6.739], [2.07, 5.24, 0.516], [13.357, 13.595, 0.612], [10.262, 0.793, 1.98], [9.792, 10.54, 10.922], [4.284, 10.595, 12.57], [12.908, 10.622, 12.389], [0.522, 2.784, 12.255], [5.257, 3.923, 0.786], [1.31, 5.082, 9.454], [7.877, 13.794, 10.617], [7.603, 6.518, 5.592], [12.773, 7.748, 9.806], [6.516, 12.361, 7.427], [9.621, 6.634, 10.24], [4.651, 10.855, 2.211], [5.468, 4.114, 4.548], [12.368, 10.854, 2.515], [7.051, 1.803, 7.93], [12.812, 10.784, 5.95], [12.133, 5.607, 12.839]], "Se": [[13.405, 2.661, 6.848], [1.809, 13.027, 12.059], [12.014, 8.059, 4.462], [7.636, 9.647, 0.219], [1.311, 10.114, 0.445], [9.599, 4.608, 7.057], [3.727, 3.199, 8.124], [10.084, 7.884, 3.13], [13.005, 0.161, 4.317], [7.859, 5.6, 12.953], [0.972, 5.579, 3.959], [6.564, 12.325, 11.686], [9.468, 12.184, 4.306], [9.56, 9.219, 6.94], [4.69, 7.414, 10.525], [8.8, 4.077, 2.372], [5.869, 8.476, 7.649], [6.478, 0.931, 2.841], [1.266, 8.194, 11.904], [13.014, 7.44, 0.972]]}}, "structure_relaxed_by_dft": {"cubic_cell_side_angstrom": 14.117, "positions_angstrom": {"Ge": [[11.264, 3.18, 6.127], [12.894, 5.885, 4.995], [11.765, 6.014, 10.797], [6.069, 6.272, 4.077], [5.143, 2.906, 2.705], [10.67, 0.124, 4.07], [11.326, 12.052, 11.878], [7.167, 5.117, 1.04], [8.372, 1.916, 1.676], [5.267, 9.773, 0.298], [0.24, 13.347, 10.329], [6.487, 13.997, 9.013], [0.256, 11.987, 13.453], [5.894, 3.156, 9.261], [0.228, 5.606, 1.812], [7.684, 3.338, 12.272], [13.687, 12.699, 2.587], [1.252, 3.261, 0.235], [5.296, 9.149, 5.512], [3.587, 8.482, 12.319], [13.065, 12.964, 7.371], [3.12, 0.889, 8.65], [8.62, 8.493, 5.035], [8.971, 4.71, 9.364], [12.46, 3.306, 13.013], [3.871, 8.891, 8.835], [4.34, 11.968, 7.451], [10.73, 11.338, 6.304], [13.6, 4.59, 8.295], [0.933, 7.275, 9.789], [13.629, 9.055, 2.778], [8.506, 11.271, 12.663], [2.406, 10.742, 2.335]], "S": [[5.647, 2.844, 11.466], [12.255, 13.956, 11.078], [6.876, 7.042, 2.127], [12.919, 6.404, 7.144], [2.988, 2.275, 2.945], [4.503, 14.081, 10.112], [9.923, 1.461, 5.691], [4.357, 7.724, 0.163], [6.795, 5.181, 8.99], [0.099, 11.653, 9.003], [1.73, 12.668, 3.194], [12.106, 4.012, 9.844], [9.284, 2.993, 10.744], [2.511, 1.59, 1.073], [10.036, 12.59, 13.63], [13.358, 3.588, 1.362], [7.034, 9.864, 4.267], [1.85, 8.314, 8.023], [10.725, 12.676, 8.009], [3.734, 11.047, 9.397], [4.237, 7.472, 4.472], [1.058, 1.188, 9.452], [3.753, 10.74, 5.661], [1.555, 9.088, 3.656], [11.457, 4.4, 4.224], [8.259, 1.605, 13.57], [3.104, 13.728, 6.817], [2.113, 5.286, 0.693], [13.446, 13.609, 0.566], [10.295, 0.827, 1.975], [9.812, 10.671, 10.917], [4.283, 10.617, 12.619], [12.939, 10.636, 12.419], [0.611, 2.909, 12.329], [5.292, 3.945, 0.749], [1.326, 5.082, 9.454], [7.902, 13.888, 10.72], [7.673, 6.546, 5.598], [12.842, 7.764, 9.875], [6.545, 12.365, 7.495], [9.674, 6.647, 10.247], [4.64, 10.854, 2.198], [5.554, 4.146, 4.527], [12.4, 10.865, 2.396], [7.099, 1.75, 8.003], [12.89, 11.026, 5.987], [12.133, 5.68, 12.923]], "Se": [[13.433, 2.616, 6.973], [1.801, 13.07, 12.085], [12.075, 8.208, 4.606], [7.676, 9.752, 0.25], [1.283, 10.12, 0.389], [9.596, 4.553, 7.089], [3.749, 3.15, 8.223], [10.159, 7.993, 3.227], [13.035, 0.211, 4.162], [7.891, 5.606, 12.992], [0.914, 5.628, 4.082], [6.644, 12.494, 11.906], [9.54, 12.203, 4.363], [9.633, 9.283, 6.984], [4.696, 7.447, 10.546], [8.815, 4.111, 2.368], [5.876, 8.447, 7.663], [6.51, 0.962, 2.798], [1.284, 8.134, 11.97], [13.077, 7.47, 1.085]]}}, "run_times": ["melt and quench on a learned NEP in LAMMPS, and an anneal on PET-MAD-S 1.6, 6 runs (100 atoms): 1,254 to 1,396 s each on 4 vCPUs (AMD EPYC).", "r²SCAN+rVV10 relaxation in VASP, 6 runs (100 atoms): 545 to 1,979 s each on 16 vCPUs (AMD EPYC, Intel Xeon).", "r²SCAN response to a field in VASP, 4 runs (100 atoms): 1,641 to 2,560 s each on 16 vCPUs (AMD EPYC, Intel Xeon).", "r²SCAN+rVV10 force constants in VASP, 4 runs (100 atoms): 718 to 1,006 s each on 16 vCPUs (AMD EPYC, Intel Xeon).", "r²SCAN+rVV10 elastic constants in VASP, 6 runs (100 atoms): 768 to 2,239 s each on 16 vCPUs (AMD EPYC, Intel Xeon).", "HSE06 levels in VASP, 4 runs (100 atoms): 157 to 212 s each on 16 vCPUs (AMD EPYC, Intel Xeon).", "r²SCAN optical spectrum in VASP, 4 runs (100 atoms): 443 to 1,132 s each on 16 vCPUs (AMD EPYC, Intel Xeon)."]}